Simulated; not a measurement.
{"title": "On bare β-Ga₂O₃(010), one Ga atom takes 3 Cl and then 2 N₂H₄", "sort": "ligand addition", "process": "A model of a step in thermal atomic layer etching. Materials and reagents are varied systematically, so this pair needn't be a known or workable etch.", "surface": "bare β-Ga₂O₃(010). The reacting atom is one of the top Ga atoms, chosen for its low coordination. It starts with 3 O as neighbours.", "notation": "Each energy is that of its equation's right side less the left, so it's negative where energy is released. What isn't in square brackets is a gas.", "series": [{"series": "On oxides, a metal atom takes 3 Cl and then 2 N₂H₄", "what_changes": "the surface", "here": "bare β-Ga₂O₃(010)"}, {"series": "On bare β-Ga₂O₃(010), one Ga atom takes 3 Cl and then 2 of a neutral base", "what_changes": "the ligand", "here": "N₂H₄"}, {"series": "On bare β-Ga₂O₃(010), one Ga atom takes 3 Cl and then one N₂H₄ after another", "what_changes": "their number", "here": 2}], "method": {"slab": "The slab was cut from the bulk crystal, with 6 planes, of which the lowest 2 are held. Its back is bare and relaxed. For this record DFT relaxed all but the 40 held atoms of the slab's 120 (Ga₄₈O₇₂), in a periodic cell of 11.59 by 12.21 Å at 104° (1.37 nm²) that is 27.5 Å high.", "dft": "Plane-wave PAW DFT in our DFT code, with a cutoff of 570 eV (around which the plane waves fade out), the Γ point alone, Gaussian smearing of 0.02 eV and a dipole correction. Each gas is one molecule in a box, at the same cutoff. Structures were converged on r²SCAN+rVV10's own forces, to 0.03 eV/Å unless a doubt says otherwise, by our optimiser, in which a learned potential only chooses the next point. Each energy is then a single point with a search for lower electronic states, magnetic ones included. The values in HSE06-D3(BJ), rev-vdW-DF2, RPBE and ωB97M-V are such single points on r²SCAN+rVV10's structures, and not those methods' own minima or saddles. RPBE has no dispersion term, so can put a state that dispersion binds, as it does a large adsorbed molecule, far too high.", "search": "Each changed surface was searched with the potential PET-MAD-S 1.6, learned from r²SCAN without spin, with D3(BJ) added, in 576 to 1200 relaxations from random starts, short hot dynamics, ligands placed anew, hops of anions and hops of protons. Only forms in which every ligand is whole and bonded to the reacting atom, and no other metal atom has moved by over 1.6 Å, were counted. Those counts include a deeper search, from new starts and with more moves of anions, for the surface with 3 Cl and 1 N₂H₄ on its Ga atom and 3 H on its O atoms, the surface with 3 Cl and 2 N₂H₄ on its Ga atom and 3 H on its O atoms and the surface without its Ga atom and with 3 H in its place. Some of its starts had the Cl and OH where other ligands' searches had put them. The vacancy was also searched without the limit on moves, which gained 0.1 eV at most. More starts were then made from these states' forms and their relatives' (with other ligands, or more or fewer, on this slab or a like one), and most were first relaxed and ranked with a second learned potential. Such a start led DFT to the given form of [the surface with 3 Cl and 2 N₂H₄ on its Ga atom and 3 H on its O atoms]. This record's counts and times leave out that ranking, and the starts that weren't kept. Molecules' shapes and spins were searched with the learned potential OrbMol-v2. DFT relaxed the lowest one or few of each, and its own lowest is given. A lower form may exist.", "crystal": "The bulk crystal is Ga₂O₃ in the space group C2/m, relaxed in r²SCAN+rVV10, with a 7×7×4 mesh of k-points."}, "known_errors": ["This sort of step hasn't been checked against measurements on surfaces.", "A search with twice the effort and another seed led DFT to a form of one of the changed surfaces over 0.1 eV lower in 11 of 46 repeated cases (by up to 1.33 eV). Those repeats were made without any deeper search. On halides, slabs with 1.5 to 2.1 times the atoms changed 12 cases' energies by 0.076 eV on average (2.1% of their mean size), and by at most 0.22. VASP, on the same structures and where it found the same total moments, changed 26 cases' energies by 0.035 eV on average (1.3% of their mean size), and by at most 0.18. A finer k-mesh changed 24 cases' energies by 0.007 eV on average (0.2% of their mean size), and by at most 0.08.", "With two or more ligands on the atom, one search alone can miss a far lower form. ", "Molecules and crystals passed our check of the changes between like cases, against measured or tabulated enthalpies, which include the vibrations that these energies lack. r²SCAN+rVV10's mean errors, with their shares of the enthalpies' mean size, were 0.17 eV (5%) for 19 sublimations of halides, 0.10 eV (9%) for 13 gaseous dimers and adducts, 0.31 eV (33%) for 9 gas reactions that each exchange two to four F for Cl (half of it from InF₃ alone) and 0.33 eV (35%) for 4 reactions that form gaseous acetylacetonates. In the first two groups its values mostly lie above the enthalpies. On r²SCAN+rVV10's structures the four shares were 4, 8, 50 and 52% in HSE06-D3(BJ); 11, 10, 39 and 46% in rev-vdW-DF2; 43, 42, 41 and 53% in RPBE; 4, 5, 35 and 24% in ωB97M-V.", "Energies are electronic ones, extrapolated to no smearing, with no zero-point, thermal or entropy terms and no spin–orbit coupling. They hold for this slab and coverage, and the slab's size wasn't varied for this case.", "These are differences between minima. No barrier was calculated, nor any decomposition of the ligands, and each gas is the one written molecule, though some would condense or form larger ones."], "values": [{"quantity": "energy to take up the last ligand", "definition": "[the surface with 3 Cl and 1 N₂H₄ on its Ga atom and 3 H on its O atoms] + N₂H₄ → [the surface with 3 Cl and 2 N₂H₄ on its Ga atom and 3 H on its O atoms]", "eV": {"r²SCAN+rVV10": -1.57, "HSE06-D3(BJ)": -1.41, "rev-vdW-DF2": -1.38, "RPBE": -0.18, "ωB97M-V": -1.52}, "agreement": "The 4 methods with dispersion agree on the sign, and span 0.19 eV, or 12% of r²SCAN+rVV10's value. RPBE, without dispersion, has the same sign as r²SCAN+rVV10."}, {"quantity": "energy for the atom to leave with its ligands", "definition": "[the surface with 3 Cl and 2 N₂H₄ on its Ga atom and 3 H on its O atoms] → [the surface without its Ga atom and with 3 H in its place] + GaCl₃(N₂H₄)₂", "eV": {"r²SCAN+rVV10": 4.5, "HSE06-D3(BJ)": 4.45, "rev-vdW-DF2": 3.83, "RPBE": 1.12, "ωB97M-V": 4.43}, "agreement": "The 4 methods with dispersion agree on the sign, and span 0.67 eV, or 15% of r²SCAN+rVV10's value. RPBE, without dispersion, has the same sign as r²SCAN+rVV10."}, {"quantity": "energy of the whole removal from this site", "definition": "[the starting surface] + 3 HCl + 2 N₂H₄ → [the surface without its Ga atom and with 3 H in its place] + GaCl₃(N₂H₄)₂", "eV": {"r²SCAN+rVV10": -6.48, "HSE06-D3(BJ)": -6.31, "rev-vdW-DF2": -5.94, "RPBE": -5.45, "ωB97M-V": -6.25}, "agreement": "The 4 methods with dispersion agree on the sign, and span 0.54 eV, or 8% of r²SCAN+rVV10's value. RPBE, without dispersion, has the same sign as r²SCAN+rVV10."}, {"quantity": "energy of the whole removal from the bulk crystal", "definition": "[one Ga atom's share of the bulk crystal] + 3 HCl + 2 N₂H₄ → GaCl₃(N₂H₄)₂ + 1.5 H₂O", "eV": {"r²SCAN+rVV10": -2.5, "HSE06-D3(BJ)": -2.44, "rev-vdW-DF2": -2.42, "RPBE": -2.53, "ωB97M-V": -2.31}, "agreement": "The 4 methods with dispersion agree on the sign, and span 0.19 eV, or 8% of r²SCAN+rVV10's value. RPBE, without dispersion, has the same sign as r²SCAN+rVV10."}], "notes": ["In the search for the surface with 3 Cl and 1 N₂H₄ on its Ga atom and 3 H on its O atoms, the learned potential met a form 0.54 eV below its own lowest, in which a ligand was no longer bonded to the reacting atom, and which DFT didn't calculate. That form was passed over, so the state may be metastable.", "With 3 Cl and 1 N₂H₄, 1 of the surface's own O has changed site. That state's energy includes this, on which the methods can differ much.", "With 3 Cl and 1 N₂H₄, the Ga atom has moved 4.1 Å from its site, and is already partly removed.", "In the search for the surface with 3 Cl and 2 N₂H₄ on its Ga atom and 3 H on its O atoms, the learned potential met a form 0.51 eV below the given one, in which a ligand was no longer bonded to the reacting atom, and which DFT didn't calculate. That form was passed over, so the state may be metastable.", "With 3 Cl and 2 N₂H₄, 1 of the surface's own O has changed site. That state's energy includes this, on which the methods can differ much.", "With 3 Cl and 2 N₂H₄, the Ga atom has moved 2.4 Å from its site, and is already partly removed.", "Around the vacancy, 1 of the surface's own O has changed site. That state's energy includes this, on which the methods can differ much."], "states": {"about": "All of these are r²SCAN+rVV10's, unless a key names another method. An atom's number is its place in the cell, and a bonded neighbour is any atom within about 1.3 times the sum of the covalent radii. A slab's gap and edges are those of the whole thin slab at its k-points, surface states and underside included, so they aren't the material's own. Where a molecule has no bound empty level, its LUMO is a state of its box. The dipole is the whole cell's, and is positive where its positive end is on top. Numbers differ from state to state. Positions are those of the reacting atom, its ligands and their bonded neighbours, or of the atoms around a vacancy, with the vacuum along +z.", "each": [{"state": "the starting surface", "formula": "Ga₄₈O₇₂", "bonded_neighbours_Å": {"Ga104": "O111 1.73, O116 1.79, O98 1.83"}, "bonds_that_tie_it_to_the_surface_Å": {"Ga104": [1.73, 1.79, 1.83]}, "bader_charges_e": {"Ga104": 1.85}, "gap_eV": {"r²SCAN+rVV10": 1.92, "HSE06-D3(BJ)": 3.11}, "band_edges_from_the_vacuum_eV": {"r²SCAN+rVV10": {"highest_filled": -6.41, "lowest_empty": -4.48}, "HSE06-D3(BJ)": {"highest_filled": -7.19, "lowest_empty": -4.08}}, "dipole_e_Å": 0.0}, {"state": "the surface with 3 Cl and 1 N₂H₄ on its Ga atom and 3 H on its O atoms", "formula": "Ga₄₈N₂H₇O₇₂Cl₃", "other_starts_relaxed_by_dft_lie_higher_by_eV": [0.06, 0.09, 1.38, 1.42, 1.42], "bonded_neighbours_Å": {"Ga104": "O112 1.90, O116 1.96, Cl123 2.21, Cl125 2.43, Cl124 2.55, N126 2.25", "H121": "O111 0.97", "H122": "O98 0.99", "H132": "O118 1.05"}, "bonds_that_tie_it_to_the_surface_Å": {"Ga104": [1.9, 1.96]}, "ligands'_bonds_to_metal_atoms_Å": ["Cl: Cl123–Ga104 2.21", "Cl: Cl124–Ga102 2.21, Cl124–Ga104 2.55", "Cl: Cl125–Ga103 2.58, Cl125–Ga104 2.43", "N₂H₄: N126–Ga104 2.25, N127–Ga107 2.14"], "rise_from_its_starting_place_Å": 1.88, "bader_charges_e": {"Ga104": 1.84, "Cl123": -0.63, "Cl124": -0.6, "Cl125": -0.66, "N126": -0.81, "sum over the ligands": -1.72}, "gap_eV": {"r²SCAN+rVV10": 2.03, "HSE06-D3(BJ)": 3.22}, "dipole_e_Å": 0.11}, {"state": "the surface with 3 Cl and 2 N₂H₄ on its Ga atom and 3 H on its O atoms", "formula": "Ga₄₈N₄H₁₁O₇₂Cl₃", "other_starts_relaxed_by_dft_lie_higher_by_eV": [0.25, 1.8, 1.8, 1.8, 1.93], "bonded_neighbours_Å": {"Ga104": "O116 1.90, N127 2.14, N133 2.18, Cl126 2.22, Cl124 2.46, Cl125 2.47", "H121": "O118 1.02", "H122": "O111 0.97", "H123": "O98 1.00"}, "bonds_that_tie_it_to_the_surface_Å": {"Ga104": [1.9]}, "ligands'_bonds_to_metal_atoms_Å": ["Cl: Cl124–Ga102 2.23, Cl124–Ga104 2.46", "Cl: Cl125–Ga104 2.47, Cl125–Ga108 2.43", "Cl: Cl126–Ga104 2.22", "N₂H₄: N127–Ga104 2.14, N128–Ga108 2.25", "N₂H₄: N133–Ga104 2.18, N134–Ga85 2.12"], "rise_from_its_starting_place_Å": 2.09, "bader_charges_e": {"Ga104": 1.79, "Cl124": -0.61, "Cl125": -0.64, "Cl126": -0.64, "N127": -0.81, "N133": -0.8, "sum over the ligands": -1.55}, "gap_eV": {"r²SCAN+rVV10": 2.02, "HSE06-D3(BJ)": 3.21}, "band_edges_from_the_vacuum_eV": {"r²SCAN+rVV10": {"highest_filled": -5.97, "lowest_empty": -3.95}, "HSE06-D3(BJ)": {"highest_filled": -6.78, "lowest_empty": -3.57}}, "dipole_e_Å": 0.33}, {"state": "N₂H₄", "formula": "N₂H₄", "other_starts_relaxed_by_dft_lie_higher_by_eV": [0.12], "bader_charges_e": {"N1": -0.69}}, {"state": "the surface without its Ga atom and with 3 H in its place", "formula": "Ga₄₇H₃O₇₂", "other_starts_relaxed_by_dft_lie_higher_by_eV": [0.09, 0.23], "bonded_neighbours_Å": {"H120": "O98 0.98", "H121": "O110 0.97", "H122": "O115 0.97", "O98": "H120 0.98, Ga64 1.88, Ga88 1.96", "O115": "H122 0.97, Ga107 1.87, Ga86 2.17", "Ga85": "O99 1.89, O71 1.91, O93 1.95, O75 1.95, O114 1.97", "Ga88": "O109 1.82, O70 1.94, O98 1.96, O96 1.98, O113 2.21", "Ga86": "O111 1.84, O72 1.92, O94 2.00, O100 2.02, O115 2.17", "Ga101": "O109 1.77, O112 1.84, O99 1.89, O110 1.98", "O110": "H121 0.97, Ga103 1.92, Ga101 1.98", "Ga103": "O111 1.78, O97 1.87, O114 1.88, O110 1.92"}, "gap_eV": {"r²SCAN+rVV10": 1.98, "HSE06-D3(BJ)": 3.16}, "dipole_e_Å": 0.21}, {"state": "GaCl₃(N₂H₄)₂", "formula": "GaN₄H₈Cl₃", "bonded_neighbours_Å": {"Ga1": "N11 2.10, N5 2.10, Cl4 2.22, Cl3 2.22, Cl2 2.23"}, "bader_charges_e": {"Ga1": 1.71, "Cl2": -0.67, "Cl3": -0.67, "Cl4": -0.67, "N5": -0.77, "N11": -0.77}, "homo_lumo_gap_eV": {"r²SCAN+rVV10": 5.38, "HSE06-D3(BJ)": 6.12}}, {"state": "HCl", "formula": "HCl", "bonded_neighbours_Å": {"H1": "Cl2 1.28"}, "bader_charges_e": {"H1": 0.29, "Cl2": -0.29}}, {"state": "H₂O", "formula": "H₂O", "bonded_neighbours_Å": {"H1": "O2 0.96"}, "bader_charges_e": {"H1": 0.57, "O2": -1.14}}]}, "run_times": ["r²SCAN+rVV10 relaxation in our DFT code, with the learned potential PET-MAD choosing the steps, 20 runs (120 to 138 atoms): 52 to 291 s each on 16 vCPUs (AMD EPYC, AMD EPYC 9755, Intel Xeon).", "r²SCAN+rVV10 single point in our DFT code, with a search for lower electronic states, 20 runs (120 to 138 atoms): 66 to 179 s each on 16 vCPUs (AMD EPYC, AMD EPYC 9755, Intel Xeon, Intel Xeon 6975P-C).", "search for low forms with the learned potential PET-MAD and D3(BJ), 26 runs (122 to 150 atoms): 727 to 6,483 s each on 16 vCPUs (AMD EPYC, Intel Xeon).", "search for low forms with the learned potential PET-MAD and D3(BJ) (120 atoms): 2,287 s on 32 vCPUs (AMD EPYC).", "rev-vdW-DF2 single point in our DFT code, with a search for lower electronic states, 5 runs (120 to 138 atoms): 42 to 110 s each on 16 vCPUs (AMD EPYC, AMD EPYC 9755).", "RPBE single point in our DFT code, with a search for lower electronic states, 5 runs (120 to 138 atoms): 30 to 82 s each on 16 vCPUs (AMD EPYC, AMD EPYC 9755, Intel Xeon 6975P-C).", "HSE06-D3(BJ) single point in our DFT code, with a search for lower electronic states, 2 runs (120 to 122 atoms): 12 to 14 s each on one H200.", "ωB97M-V single point in our DFT code, with a search for lower electronic states, 2 runs (120 to 122 atoms): 27 to 41 s each on one H200.", "HSE06-D3(BJ) single point in our DFT code, with a search for lower electronic states, 3 runs (122 to 138 atoms): 17 to 21 s each on one H100.", "ωB97M-V single point in our DFT code, with a search for lower electronic states, 3 runs (122 to 138 atoms): 34 to 37 s each on one H100.", "search for a molecule's low forms with the learned potential OrbMol-v2, 4 runs (2 to 16 atoms): 8 to 88 s each on 8 vCPUs (AMD EPYC).", "r²SCAN+rVV10 relaxation of a molecule in our DFT code, with the learned potential OrbMol-v2 choosing the steps, 5 runs (2 to 16 atoms): 13 to 35 s each on 16 vCPUs (AMD EPYC).", "r²SCAN+rVV10 single point of a molecule in our DFT code, with a search for lower electronic states, 4 runs (2 to 6 atoms): 27 to 37 s each on 8 vCPUs (AMD EPYC).", "rev-vdW-DF2 single point of a molecule in our DFT code, with a search for lower electronic states, 3 runs (2 to 6 atoms): 18 to 45 s each on 8 vCPUs (AMD EPYC).", "RPBE single point of a molecule in our DFT code, with a search for lower electronic states, 3 runs (2 to 6 atoms): 9 to 24 s each on 8 vCPUs (AMD EPYC).", "HSE06-D3(BJ) single point of a molecule in our DFT code, with a search for lower electronic states, 3 runs (2 to 6 atoms): 17 to 21 s each on 8 vCPUs (AMD EPYC).", "ωB97M-V single point of a molecule in our DFT code, with a search for lower electronic states, 3 runs (2 to 6 atoms): 60 to 74 s each on 8 vCPUs (AMD EPYC).", "r²SCAN+rVV10 single point of a molecule in our DFT code, with a search for lower electronic states (16 atoms): 79 s on 16 vCPUs (Intel Xeon).", "rev-vdW-DF2 single point of a molecule in our DFT code, with a search for lower electronic states (16 atoms): 59 s on 16 vCPUs (Intel Xeon).", "RPBE single point of a molecule in our DFT code, with a search for lower electronic states (16 atoms): 37 s on 16 vCPUs (Intel Xeon).", "HSE06-D3(BJ) single point of a molecule in our DFT code, with a search for lower electronic states (16 atoms): 15 s on one H100.", "ωB97M-V single point of a molecule in our DFT code, with a search for lower electronic states (16 atoms): 25 s on one H100.", "r²SCAN+rVV10 single point of the bulk crystal in our DFT code, with a search for lower electronic states (10 atoms): 12 s on 16 vCPUs (AMD EPYC).", "rev-vdW-DF2 single point of the bulk crystal in our DFT code, with a search for lower electronic states (10 atoms): 10 s on 16 vCPUs (AMD EPYC).", "RPBE single point of the bulk crystal in our DFT code, with a search for lower electronic states (10 atoms): 10 s on 16 vCPUs (AMD EPYC).", "HSE06-D3(BJ) single point of the bulk crystal in our DFT code, with a search for lower electronic states (10 atoms): 19 s on one H100.", "ωB97M-V single point of the bulk crystal in our DFT code, with a search for lower electronic states (10 atoms): 25 s on one H100."]}